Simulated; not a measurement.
{"formula": "BaSnTeO6", "space_group": "P312", "property": "large polarons", "method": {"name": "r²SCAN, by Fröhlich's model and Feynman's solution of it, from the band masses, the Born charges and the vibrations at Γ", "program": "dft", "known_error": "In our tests on six simple semiconductors and halides, the electrons' coupling lay within 20% of the value that follows from measurements in five (listed by Devreese, arXiv:cond-mat/0004497) and was half of it in CuCl (whose measured phonon we took from memory), and holes, edges of d or f bands and compounds of Pb, Bi or Po weren't tested."}, "notes": ["Spin–orbit coupling is left out. Where an edge is made of the levels of Sn or Te, other than s levels, it can change that carrier's mass severalfold, and the other values change with the mass.", "Masses are in electron masses, at the polar phonons' energy from each band edge, and α is the Fröhlich coupling. The model leaves out short-range forces, which can trap a carrier whatever its α.", "Here k is in the reciprocal vectors of the cell that is given.", "The remaining notes are on the crystal's structure and ground state.", "The gap in r²SCAN is typically 20 to 30% too narrow, by our tests."], "caution": "Some of these results are doubtful; see the notes after them.", "values": {"electron_frohlich_coupling": 2.48, "electron_polaron_binding_meV": 123, "electron_polaron_mass_m_e": 0.76, "hole_frohlich_coupling": null, "hole_polaron_binding_meV": null, "hole_polaron_mass_m_e": null, "mean_longitudinal_polar_phonon_meV": 48}, "structure": {"cell": {"a": 5.352, "c": 5.778}, "sites": [["Ba", "1a", 0, 0, 0], ["Sn", "1d", "1/3", "2/3", 0.5], ["Te", "1f", "2/3", "1/3", 0.5], ["O", "6l", 0.3922, 0.0184, 0.6927]], "relaxed_in": "r²SCAN", "starting_structure": "a calculated one, made by putting other elements into a structure from the Materials Project or the Crystallography Open Database and relaxing it with the learned potential PET-OMat"}, "ground_state": {"method": "r²SCAN", "program": "dft", "energy_above_hull_meV_per_atom": 0, "magnetic_order": "none"}, "notes_on_the_results": {"notes": ["ε∞ is 3.23 and ε₀ is 9.34, and 1/ε∞ − 1/ε₀, as a mean over directions, is 0.203. The longitudinal polar modes that screen most lie between 15 and 86 meV. One mean stands for them only roughly.", "Electrons, at Γ: the conductivity mass is 0.46, and α uses ⟨√m⟩² = 0.47. Summed over the polar modes, α is 2.48, and with a mean phonon of 48 meV the length √(ħ/2mω) is 13.0 Å. The polaron is bound by 123 meV, and its mass is 0.76.", "Holes, at a point near k = (0.13, 0.13, 0.08): the conductivity mass is 3.3, and α uses ⟨√m⟩² = 4.9. Summed over the polar modes, α is 7.94, and with a mean phonon of 49 meV the length √(ħ/2mω) is 4.0 Å. The polaron is bound by 468 meV, and its mass is 380. With the band's anisotropy, the coupling is taken to add to the polaron's mass as α = 10.04 would in a round band. By direction and band, the masses run from about 1.7 to 17 or more, so one mass stands for them only roughly. The polaron's binding and mass are unsure, since so strongly coupled a carrier may well trap itself and hop, which a large polaron's model doesn't describe. None of these numbers for the holes counts as a value, since in r²SCAN another valley at a point near k = (0.67, −0.33, 0.27), or a flat stretch of the band, lies within 0.05 eV of their edge, and the model leaves that out."]}, "run_times": {"this_property": ["r²SCAN DFPT Γ-point phonons, permittivity and Born charges with their ground state (9 atoms, 81 k-points, further k-points of its own for the field's response): 16 s on 16 vCPUs (AMD EPYC).", "r²SCAN single point with band energies, 4 runs (9 atoms, 81 k-points): from 9 s (bands at 12 k-points) to 16 s (bands at 56 k-points) on 4 vCPUs (AMD EPYC), summing to 46 s.", "r²SCAN single point with band energies (9 atoms, 81 k-points, bands at 197 k-points): 13 s on 16 vCPUs (AMD EPYC).", "Together these used 11 vCPU-minutes."]}}